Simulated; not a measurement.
{"formula": "C3H5AgOS2", "space_group": "P2_1/c", "property": "Bader charges", "method": {"name": "r²SCAN+rVV10, with Bader's analysis of the density", "program": "our DFT code", "known_error": "In our tests on over 100 crystals, our DFT code's and VASP's mean charges of an element differed by 0.01 e in the median, and by about 0.3 e at most, in perchlorates, where our DFT code's match a calculation with all the electrons."}, "notes": ["Sites are numbered by element in the order of the structure's list, and are given only where an element's atoms differ by 0.05 e or more.", "A Bader charge is not an oxidation state: in a salt it's usually smaller, and in an alloy it also counts how the atoms share the space.", "Our own script averages the atoms' charges, and gives any maximum of the density on a bond between two like atoms of a non-metal or metalloid to those atoms.", "The remaining notes are on the crystal's structure and ground state.", "r²SCAN+rVV10 puts Cu's and Ag's filled d levels too high, so such a compound's gap is typically 0.6 to 1.1 eV too narrow, and can close."], "values": {"mean_charges_e": {"Ag": 0.45, "H": 0.04, "C": 0.19, "O": -1.13, "S": -0.04}, "charges_of_unlike_sites_e": {"H1": 0.07, "H2": 0.05, "H3": 0.03, "H4": 0.01, "H5": 0.03, "C1": 0.17, "C2": 0.42, "C3": -0.01}, "mean_basin_volumes_Å3": {"Ag": 20.3, "H": 6.2, "C": 8.6, "O": 12.8, "S": 24.5}}, "structure": {"cell": {"a": 12.277, "b": 6.184, "c": 7.672, "beta": 104.67}, "sites": [["Ag", "4e", 0.0821, 0.1237, 0.4255], ["H", "4e", 0.3173, 0.5167, 0.6404], ["H", "4e", 0.393, 0.0119, 0.9732], ["H", "4e", 0.4043, 0.6109, 0.2109], ["H", "4e", 0.4924, 0.6633, 0.0654], ["H", "4e", 0.507, 0.6817, 0.763], ["C", "4e", 0.1963, 0.6508, 0.3005], ["C", "4e", 0.3594, 0.6051, 0.5525], ["C", "4e", 0.4463, 0.7621, 0.6541], ["O", "4e", 0.2753, 0.7376, 0.433], ["S", "4e", 0.0971, 0.6665, 0.6943], ["S", "4e", 0.2014, 0.1131, 0.7432]], "relaxed_in": "r²SCAN+rVV10", "starting_structure": "a measured one from the Crystallography Open Database"}, "ground_state": {"method": "r²SCAN+rVV10", "program": "our DFT code", "energy_above_hull_meV_per_atom": 168, "magnetic_order": "none"}, "notes_on_the_results": {"notes": ["The remaining notes are on the crystal's structure and ground state.", "Its volume ends 5% smaller than in the measured structure from which it began. The calculation leaves out thermal and zero-point expansion."]}, "run_times": {"this_property": ["Our DFT code, r²SCAN+rVV10 single point with Bader charges (48 atoms, 72 k-points): 31 s on 16 vCPUs (AMD EPYC)."]}}